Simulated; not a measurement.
{"material": "amorphous SiO₂/largely crystalline HfO₂ with an oxide layer of 75% P and 25% Ge", "family": "dipole layers between amorphous silica and largely crystalline hafnia", "design": {"dopant": "P", "codopant": "Ge", "share": 25}, "added_cations_1e14_per_cm2": {"Ge": 1.81, "P": 5.44}, "method": "Learned potentials made this structure. NEP89 quenched the two films, and PET-MAD relaxed them, and then, with every mass set to 25 u, melted the middle of the stack at 5000 K, held it at 3200 K for 4.5 ps, cooled it to 1400 K in 9 ps and then to 100 K, and relaxed it. r²SCAN at 500 eV (PAW, Γ point, dipole correction) then relaxed it for up to 12 steps, towards 0.12 eV/Å. Atoms tagged 0 stayed where the potentials put them, and those tagged 2 moved as one body. The undoped stacks' and crystalline oxides' values were calculated beforehand in the DFT code, with the same PAW files. A threshold shift is the vacuum step of a blank, which is the same stack with a layer of HfO₂, less this stack's. In trials with P alone, no chain of bonds joined the silica to the hafnia in 3 of 16 cells. The shift of such a cell is that of two separate faces with the oxide between them, and not of a bonded gate stack.", "check_against_measurements": "This method missed its check: for six elements, differences between mean shifts were 0.32 V off, where 0.25 was allowed and predicting no change gives 0.44. That supports a large change's direction, and not its size. The other quantities are unchecked. No measured shift was compared for Ge. No measured shift was compared for P.", "limits": "There is no silicon channel, gate metal or fixed charge, and the layer was put at the interface by hand. The potentials have no explicit long-range electrostatics. PET-MAD's energies favour large dipoles more than r²SCAN's do, so it probably exaggerates differences between layers. The slab's free faces can set its gap. The melt's height is fixed by an assumed volume for each oxide, which the added thickness mostly repeats.", "note": "This is one small glass. Its step scatters from glass to glass by 0.6 to 1.2 V, depending on the layer, so only the mean of many is a prediction. A state's shares are as the DFT code divides it among the atoms, and another division would give other shares.", "zero_of_the_shifts": "The blank only adds HfO₂ to HfO₂, which should shift nothing, yet its vacuum step lies 0.26 ± 0.05 V from that of the stack with no layer, for an unknown cause. So the zero of these shifts is unsure by about that much, and those from the blank were mostly more negative than the measured ones. This layer's mean shift is negative from the blank and positive from the stack with no layer, so the calculation doesn't show which way it moves a threshold.", "threshold_shift_of_all_cells_V": {"mean": -0.185, "standard_error": 0.107, "cells": 119, "mean_from_the_stack_with_no_layer": 0.08}, "r2SCAN": {"vacuum_step_hafnia_less_silica_eV": -2.181, "slab_gap_eV": 3.95, "highest_filled_state_shares": {"O": 0.94, "Si": 0.0, "Hf": 0.01, "P": 0.05, "Ge": 0.0}, "lowest_empty_state_shares": {"O": 0.4, "Si": 0.0, "Hf": 0.6, "P": 0.0, "Ge": 0.0}, "threshold_shift_V": 0.767, "largest_force_left_eV_per_angstrom": 0.092, "dopants": {"Ge": {"effective_coordination_number": 3.99, "oxygen_bond_angstrom": 1.729, "share_of_its_oxygens_on_Si": 0.75, "share_of_its_oxygens_on_Hf": 0.12}, "P": {"effective_coordination_number": 3.85, "oxygen_bond_angstrom": 1.54, "share_of_its_oxygens_on_Si": 0.0, "share_of_its_oxygens_on_Hf": 0.73}}, "Si_O_Si_bridges": 45, "oxygens_on_one_Si": 6, "O_O_bonds": 0}, "structure_from_the_learned_potentials": {"cell_angstrom": [10.5, 10.5, 30.0], "elements": "O O O O O Si Si O Si Si Si O Si Si O O O Si O Si Si O O Si Si Si O O O O O Si O O O O O O O O Si O O O Si O O O O O O O O Si O O O Si Si O Si Si Si O Si O Si O O O O O Hf O O O Hf O Hf O O O O O O O Hf O O O Hf Hf O O O O Hf O O O O O O Hf Hf O Hf O Hf O O Hf O O Hf Hf O O Hf O Hf O Hf O Hf O Hf O O Hf O Hf O O Hf O O O O O O O Hf Hf O O O P O O O O O O O P P O O P O O Ge O P O O O P O Ge", "tags": "101011000000111100101101001100010011001110100001010111001011010010110110211222221212112212212221212111111112222111222112211211122212121221211211111111111111111111111111111", "positions_angstrom": [[9.78, 7.658, 10.444], [6.463, 9.793, 5.224], [8.429, 6.273, 12.131], [7.145, 3.904, 5.604], [6.099, 5.233, 12.429], [9.301, 0.891, 8.976], [5.062, 9.721, 6.062], [4.737, 3.018, 6.148], [2.286, 0.317, 6.141], [1.471, 7.931, 7.41], [6.609, 5.971, 8.497], [3.157, 4.156, 7.878], [2.104, 5.893, 11.686], [9.668, 6.188, 11.123], [1.279, 8.176, 8.966], [2.675, 4.706, 12.56], [5.326, 6.929, 8.122], [5.747, 4.28, 6.339], [2.803, 7.277, 12.136], [3.699, 2.698, 7.337], [0.334, 8.834, 10.088], [4.773, 3.48, 13.596], [3.79, 0.089, 5.505], [5.635, 3.726, 12.248], [8.681, 3.822, 6.172], [6.807, 9.943, 8.491], [9.953, 10.136, 9.752], [4.288, 9.135, 11.112], [4.597, 8.189, 5.952], [6.177, 4.528, 7.89], [0.676, 4.201, 8.516], [4.023, 2.359, 10.14], [8.748, 3.639, 7.792], [8.982, 10.395, 5.284], [0.518, 5.93, 11.935], [6.786, 6.044, 10.072], [1.889, 9.407, 6.853], [8.011, 6.479, 7.776], [9.686, 2.285, 9.726], [7.67, 0.774, 8.915], [2.156, 4.265, 9.151], [4.516, 2.015, 8.556], [6.824, 10.165, 19.376], [9.978, 0.842, 7.501], [9.97, 1.032, 5.885], [5.452, 10.163, 7.601], [8.366, 7.775, 5.462], [2.492, 2.918, 10.01], [2.732, 6.909, 7.158], [1.442, 9.27, 11.176], [0.962, 0.732, 5.277], [3.974, 1.235, 11.335], [4.943, 3.546, 10.777], [2.854, 8.866, 11.859], [9.45, 2.54, 5.525], [2.49, 1.681, 7.015], [6.285, 7.777, 12.055], [7.912, 9.303, 5.803], [5.901, 9.159, 11.333], [6.524, 9.14, 9.838], [9.066, 6.73, 6.516], [6.9, 6.36, 11.652], [4.341, 6.862, 6.813], [4.889, 5.607, 5.908], [3.533, 0.896, 12.917], [9.337, 5.275, 5.834], [9.72, 3.772, 9.074], [4.863, 0.867, 13.869], [0.046, 7.358, 6.846], [2.369, 5.564, 10.098], [9.346, 4.941, 10.12], [7.828, 9.237, 7.436], [9.581, 9.322, 23.236], [0.692, 7.315, 15.402], [6.888, 2.27, 20.686], [0.194, 0.572, 22.957], [6.913, 7.572, 24.327], [5.761, 2.322, 24.766], [4.322, 2.32, 23.247], [2.953, 9.314, 24.709], [8.947, 9.269, 21.117], [0.509, 5.822, 24.772], [0.113, 0.166, 16.874], [5.762, 5.825, 24.766], [3.062, 10.38, 16.62], [1.574, 6.089, 20.413], [6.914, 4.073, 24.332], [2.952, 5.817, 24.72], [3.962, 9.359, 21.194], [0.195, 4.07, 22.96], [9.579, 2.322, 23.239], [2.729, 7.745, 20.644], [2.916, 0.57, 22.762], [5.442, 4.07, 22.951], [2.953, 2.313, 24.725], [9.471, 3.914, 19.3], [9.58, 5.822, 23.235], [4.025, 2.342, 21.021], [0.51, 2.32, 24.776], [9.376, 2.31, 21.154], [9.651, 0.598, 19.319], [6.888, 7.724, 19.143], [1.475, 3.951, 19.131], [2.918, 4.043, 20.628], [0.052, 5.636, 19.156], [6.846, 5.784, 20.714], [10.427, 9.41, 18.503], [5.443, 7.568, 22.941], [4.324, 5.818, 23.246], [2.919, 7.558, 22.761], [8.2, 2.326, 24.704], [8.292, 7.4, 20.65], [8.861, 1.936, 16.752], [4.13, 5.755, 21.067], [1.662, 7.568, 24.346], [1.66, 4.067, 24.352], [8.169, 4.072, 22.748], [9.81, 7.52, 19.19], [5.389, 5.879, 19.275], [8.169, 0.576, 22.747], [6.91, 0.573, 24.33], [9.417, 5.767, 21.056], [2.934, 0.585, 20.653], [8.201, 9.323, 24.697], [2.467, 3.967, 17.303], [4.07, 0.112, 18.799], [8.065, 0.684, 20.655], [2.917, 4.06, 22.768], [0.511, 9.32, 24.774], [4.326, 9.318, 23.238], [7.164, 3.676, 16.24], [1.662, 0.568, 24.348], [1.902, 0.992, 18.727], [0.197, 7.573, 22.952], [7.898, 3.933, 20.624], [5.762, 9.322, 24.76], [8.201, 5.826, 24.699], [1.526, 9.293, 20.147], [8.172, 7.57, 22.745], [3.882, 4.547, 18.78], [6.076, 5.797, 17.222], [5.44, 0.572, 22.945], [0.221, 2.312, 19.505], [3.94, 8.686, 17.387], [1.567, 8.325, 17.644], [6.8, 2.586, 12.315], [1.56, 2.2, 20.948], [7.037, 9.078, 18.32], [5.914, 8.977, 17.27], [3.164, 7.246, 16.23], [1.375, 5.855, 17.404], [2.494, 2.018, 13.435], [0.094, 1.753, 14.841], [2.651, 4.21, 15.389], [4.03, 7.523, 19.026], [1.61, 7.189, 16.522], [7.386, 2.059, 16.211], [0.657, 2.62, 17.207], [8.43, 9.181, 17.735], [7.269, 4.825, 17.372], [6.413, 1.36, 17.037], [2.913, 9.912, 13.096], [6.465, 1.185, 13.292], [3.555, 2.241, 17.322], [10.392, 1.573, 16.268], [6.836, 4.191, 18.756], [8.628, 5.445, 17.413], [7.475, 1.6, 14.714], [3.156, 0.864, 17.783], [6.668, 10.32, 12.204], [3.05, 3.621, 13.831]]}, "structure_after_r2SCAN": {"cell_angstrom": [10.5, 10.5, 30.0], "elements": "O O O O O Si Si O Si Si Si O Si Si O O O Si O Si Si O O Si Si Si O O O O O Si O O O O O O O O Si O O O Si O O O O O O O O Si O O O Si Si O Si Si Si O Si O Si O O O O O Hf O O O Hf O Hf O O O O O O O Hf O O O Hf Hf O O O O Hf O O O O O O Hf Hf O Hf O Hf O O Hf O O Hf Hf O O Hf O Hf O Hf O Hf O Hf O O Hf O Hf O O Hf O O O O O O O Hf Hf O O O P O O O O O O O P P O O P O O Ge O P O O O P O Ge", "tags": "101011000000111100101101001100010011001110100001010111001011010010110110211222221212112212212221212111111112222111222112211211122212121221211211111111111111111111111111111", "positions_angstrom": [[9.626, 7.572, 10.231], [6.463, 9.793, 5.224], [8.359, 6.317, 12.102], [7.145, 3.904, 5.604], [6.188, 4.998, 12.452], [9.33, 0.849, 8.99], [5.062, 9.721, 6.062], [4.737, 3.018, 6.148], [2.286, 0.317, 6.141], [1.471, 7.931, 7.41], [6.609, 5.971, 8.497], [3.157, 4.156, 7.878], [1.979, 5.706, 11.824], [9.569, 6.178, 11.06], [1.296, 8.158, 8.971], [2.144, 4.537, 12.898], [5.326, 6.929, 8.122], [5.747, 4.28, 6.339], [2.828, 7.008, 12.269], [3.699, 2.698, 7.337], [0.258, 8.717, 10.066], [4.554, 3.485, 13.594], [3.79, 0.089, 5.505], [5.56, 3.549, 12.334], [8.681, 3.822, 6.172], [6.807, 9.943, 8.491], [10.008, 10.104, 9.76], [4.078, 8.814, 10.859], [4.597, 8.189, 5.952], [6.177, 4.528, 7.89], [0.676, 4.201, 8.516], [3.97, 2.215, 10.113], [8.748, 3.639, 7.792], [8.982, 10.395, 5.284], [0.421, 6.044, 11.882], [6.759, 5.909, 10.069], [1.889, 9.407, 6.853], [8.011, 6.479, 7.776], [9.715, 2.25, 9.718], [7.69, 0.724, 8.99], [2.15, 4.172, 9.166], [4.516, 2.015, 8.556], [6.5, 8.792, 19.163], [9.978, 0.842, 7.501], [9.97, 1.032, 5.885], [5.452, 10.163, 7.601], [8.366, 7.775, 5.462], [2.446, 2.771, 9.95], [2.732, 6.909, 7.158], [1.276, 8.909, 11.296], [0.962, 0.732, 5.277], [3.905, 0.958, 11.157], [4.852, 3.348, 10.882], [2.767, 8.554, 11.806], [9.45, 2.54, 5.525], [2.49, 1.681, 7.015], [6.042, 7.561, 11.964], [7.912, 9.303, 5.803], [5.681, 8.896, 11.144], [6.452, 8.997, 9.733], [9.066, 6.73, 6.516], [6.827, 6.208, 11.648], [4.341, 6.862, 6.813], [4.889, 5.607, 5.908], [3.405, 0.66, 12.717], [9.337, 5.275, 5.834], [9.721, 3.737, 9.07], [4.645, 0.834, 13.766], [0.046, 7.358, 6.846], [2.375, 5.336, 10.275], [9.306, 4.856, 10.15], [7.828, 9.237, 7.436], [9.16, 7.771, 23.164], [0.207, 5.958, 15.544], [6.514, 0.765, 20.608], [-0.228, -0.978, 22.885], [6.491, 6.021, 24.255], [5.34, 0.771, 24.694], [3.9, 0.77, 23.175], [2.532, 7.763, 24.637], [8.488, 7.757, 21.064], [0.088, 4.272, 24.7], [-0.241, -1.295, 16.754], [5.34, 4.275, 24.694], [2.716, 8.877, 16.509], [1.192, 4.569, 20.364], [6.492, 2.522, 24.26], [2.53, 4.266, 24.648], [3.594, 7.814, 21.123], [-0.227, 2.52, 22.888], [9.157, 0.772, 23.167], [2.321, 6.217, 20.572], [2.494, -0.98, 22.689], [5.02, 2.52, 22.878], [2.531, 0.762, 24.653], [9.098, 2.356, 19.201], [9.158, 4.272, 23.163], [3.63, 0.797, 20.955], [0.088, 0.769, 24.704], [8.997, 0.771, 21.069], [9.294, -0.957, 19.252], [6.505, 6.332, 19.136], [1.099, 2.44, 19.062], [2.536, 2.485, 20.554], [-0.354, 4.12, 19.096], [6.463, 4.283, 20.647], [10.044, 7.909, 18.362], [5.021, 6.018, 22.869], [3.903, 4.268, 23.174], [2.498, 6.008, 22.689], [7.779, 0.775, 24.632], [7.921, 5.887, 20.57], [8.576, 0.511, 16.677], [3.742, 4.212, 21.009], [1.24, 6.017, 24.274], [1.238, 2.516, 24.28], [7.748, 2.521, 22.675], [9.505, 6.064, 19.21], [4.983, 4.392, 19.254], [7.748, -0.974, 22.675], [6.488, -0.978, 24.258], [9.018, 4.208, 20.976], [2.525, -0.997, 20.58], [7.779, 7.772, 24.625], [2.128, 2.484, 17.234], [3.667, -1.45, 18.708], [7.69, -0.827, 20.578], [2.495, 2.509, 22.696], [0.089, 7.769, 24.701], [3.905, 7.768, 23.166], [7.127, 2.512, 16.203], [1.24, -0.982, 24.276], [1.498, -0.582, 18.623], [-0.224, 6.022, 22.88], [7.527, 2.416, 20.543], [5.34, 7.771, 24.688], [7.78, 4.275, 24.627], [1.159, 7.819, 20.175], [7.75, 6.019, 22.672], [3.523, 3.036, 18.72], [5.787, 4.458, 17.23], [5.018, -0.978, 22.873], [-0.147, 0.78, 19.402], [3.61, 7.196, 17.32], [1.282, 6.857, 17.708], [6.688, 2.384, 12.507], [1.171, 0.658, 20.851], [6.696, 7.609, 18.219], [5.58, 7.5, 17.163], [2.753, 5.814, 16.151], [1.017, 4.399, 17.405], [2.296, 1.763, 13.082], [-0.206, 0.295, 14.719], [2.502, 3.12, 15.467], [3.668, 6.019, 18.962], [1.231, 5.744, 16.554], [7.172, 0.889, 16.085], [0.372, 1.144, 17.077], [8.09, 7.628, 17.62], [6.988, 3.523, 17.423], [6.069, 0.234, 16.765], [2.948, 9.645, 12.982], [6.271, 0.847, 13.19], [3.164, 0.726, 17.304], [10.086, 0.112, 16.144], [6.49, 2.722, 18.674], [8.308, 4.21, 17.663], [7.351, 0.644, 14.56], [2.763, -0.669, 17.694], [6.348, 10.092, 12.022], [2.85, 3.257, 13.786]]}, "run_times": ["melt and quench of 2 cells with the learned potential PET-MAD, 64 runs (171 atoms): 2,592 to 8,457 s each on 4 vCPUs (AMD EPYC, Intel Xeon).", "r²SCAN relaxation, 127 runs (171 atoms): 116 to 1,870 s each on 16 vCPUs (AMD EPYC, Intel Xeon).", "HSE06 single point, 4 runs (171 atoms): 499 to 594 s each on 16 vCPUs (AMD EPYC)."]}